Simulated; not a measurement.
{"title": "On MnCl₂(10-14), one Mn atom takes 1 SCH₃ in exchange for the surface's halide", "sort": "ligand exchange", "process": "A model of a step in thermal atomic layer etching. Materials and reagents are varied systematically, so this pair needn't be a known or workable etch.", "surface": "MnCl₂(10-14). The reacting atom is one of the top Mn atoms, chosen for its low coordination. It starts with 5 Cl as neighbours, of which no Cl is terminal.", "notation": "Each energy is that of its equation's right side less the left, so it's negative where energy is released. What isn't in square brackets is a gas.", "series": [{"series": "On chlorides, heavier halides and chlorinated surfaces, a metal atom takes 1 SCH₃ in exchange for the surface's halide", "what_changes": "the surface", "here": "MnCl₂(10-14)"}, {"series": "On the (10-14) face of a dichloride of the CdCl₂ type, a metal atom takes 1 SCH₃ in exchange for the surface's halide", "what_changes": "the compound", "here": "MnCl₂"}, {"series": "On MnCl₂(10-14), one Mn atom takes 1 of an anionic ligand in exchange for the surface's halide", "what_changes": "the ligand", "here": "SCH₃"}, {"series": "On MnCl₂(10-14), one Mn atom takes one SCH₃ after another", "what_changes": "their number", "here": 1}], "method": {"slab": "The slab was cut from the crystal, at r²SCAN+rVV10's lattice, as a stoichiometric and nonpolar one whose ending the learned potential PET-MAD chose. Both its sides were relaxed in r²SCAN+rVV10 before its lowest atoms were held. Its ions start in high spin, all parallel. The searches for lower electronic states keep that order, and no Hubbard U is used. For this record DFT relaxed all but the 18 held atoms of the slab's 72 (Mn₂₄Cl₄₈), in a periodic cell of 13.15 by 13.15 Å at 66° (1.58 nm²) that is 27.5 Å high.", "dft": "Plane-wave PAW DFT in our DFT code, with a cutoff of 570 eV (around which the plane waves fade out), the Γ point alone, Gaussian smearing of 0.02 eV and a dipole correction. Each gas is one molecule in a box, at the same cutoff. Structures were converged on r²SCAN+rVV10's own forces, to 0.03 eV/Å unless a doubt says otherwise, by our optimiser, in which a learned potential only chooses the next point. Each energy is then a single point with a search for lower electronic states, magnetic ones included. The values in HSE06-D3(BJ), rev-vdW-DF2, RPBE and ωB97M-V are such single points on r²SCAN+rVV10's structures, and not those methods' own minima or saddles. RPBE has no dispersion term, so can put a state that dispersion binds, as it does a large adsorbed molecule, far too high.", "search": "Each changed surface was searched with the potential PET-MAD-S 1.6, learned from r²SCAN without spin, with D3(BJ) added, in 144 to 480 relaxations from random starts, short hot dynamics, ligands placed anew and hops of anions. That potential was shown Mg in place of Mn. The lowest forms were then annealed and ranked again by a second learned potential, for further starts. Only forms in which every ligand is whole and bonded to the reacting atom, and no other metal atom has moved by over 1.6 Å, were counted. Those counts include a deeper search, from new starts and with more moves of anions, for the surface without its Mn atom and 2 Cl. The vacancy was also searched without the limit on moves, which gained 0.1 eV at most. Molecules' shapes and spins were searched with the learned potential OrbMol-v2. DFT relaxed the lowest one or few of each, and its own lowest is given. A lower form may exist.", "crystal": "The bulk crystal is MnCl₂ in the space group R-3m, relaxed in r²SCAN+rVV10, with a 7×7×7 mesh of k-points. It starts as a ferromagnet, and its largest moment in μB ends at 4.6 in HSE06-D3(BJ), 4.6 in RPBE, 4.5 in rev-vdW-DF2, 4.6 in r²SCAN+rVV10 and 4.6 in ωB97M-V."}, "known_errors": ["This sort missed our check against the temperatures at which chlorosilanes and TiCl₄ begin to etch fluoride powders, which tests only an order. Over 17 cases, the energy of an atom's whole removal from one flat face in r²SCAN+rVV10 put 28 of 38 like pairs (74%) in the measured order, where the mark was 75% and chance gives 50%. Those cases rest on seven slabs, and no other ligand or sort of surface was tested.", "A search with twice the effort and another seed led DFT to a form of one of the changed surfaces over 0.1 eV lower in 11 of 46 repeated cases (by up to 1.33 eV). Those repeats were made without any deeper search. On halides, slabs with 1.5 to 2.1 times the atoms changed 12 cases' energies by 0.076 eV on average (2.1% of their mean size), and by at most 0.22. VASP, on the same structures and where it found the same total moments, changed 26 cases' energies by 0.035 eV on average (1.3% of their mean size), and by at most 0.18. A finer k-mesh changed 24 cases' energies by 0.007 eV on average (0.2% of their mean size), and by at most 0.08.", "With two or more ligands on the atom, one search alone can miss a far lower form. ", "Molecules and crystals passed our check of the changes between like cases, against measured or tabulated enthalpies, which include the vibrations that these energies lack. r²SCAN+rVV10's mean errors, with their shares of the enthalpies' mean size, were 0.17 eV (5%) for 19 sublimations of halides, 0.10 eV (9%) for 13 gaseous dimers and adducts, 0.31 eV (33%) for 9 gas reactions that each exchange two to four F for Cl (half of it from InF₃ alone) and 0.33 eV (35%) for 4 reactions that form gaseous acetylacetonates. In the first two groups its values mostly lie above the enthalpies. On r²SCAN+rVV10's structures the four shares were 4, 8, 50 and 52% in HSE06-D3(BJ); 11, 10, 39 and 46% in rev-vdW-DF2; 43, 42, 41 and 53% in RPBE; 4, 5, 35 and 24% in ωB97M-V.", "Energies are electronic ones, extrapolated to no smearing, with no zero-point, thermal or entropy terms and no spin–orbit coupling. They hold for this slab and coverage, and the slab's size wasn't varied for this case.", "These are differences between minima. No barrier was calculated, nor any decomposition of the ligands, and each gas is the one written molecule, though some would condense or form larger ones."], "values": [{"quantity": "energy to take up the last ligand from its acid", "definition": "[the starting surface] + CH₃SH → [the surface with 1 SCH₃ on its Mn atom and 1 Cl fewer] + HCl", "eV": {"r²SCAN+rVV10": 0.36, "HSE06-D3(BJ)": 0.27, "rev-vdW-DF2": 0.28, "RPBE": 0.57, "ωB97M-V": 0.42}, "agreement": "The 4 methods with dispersion agree on the sign, and span 0.15 eV, or 42% of r²SCAN+rVV10's value. RPBE, without dispersion, has the same sign as r²SCAN+rVV10."}, {"quantity": "energy for the atom to leave with its ligands", "definition": "[the surface with 1 SCH₃ on its Mn atom and 1 Cl fewer] → [the surface without its Mn atom and 2 Cl] + MnCl(SCH₃)", "eV": {"r²SCAN+rVV10": 3.17, "HSE06-D3(BJ)": 3.45, "rev-vdW-DF2": 2.68, "RPBE": 1.17, "ωB97M-V": 3.45}, "agreement": "The 4 methods with dispersion agree on the sign, and span 0.77 eV, or 24% of r²SCAN+rVV10's value. RPBE, without dispersion, has the same sign as r²SCAN+rVV10."}, {"quantity": "energy for the atom to leave as its plain halide", "definition": "[the starting surface] → [the surface without its Mn atom and 2 Cl] + MnCl₂", "eV": {"r²SCAN+rVV10": 2.81, "HSE06-D3(BJ)": 3.01, "rev-vdW-DF2": 2.31, "RPBE": 1.07, "ωB97M-V": 3.09}, "agreement": "The 4 methods with dispersion agree on the sign, and span 0.78 eV, or 28% of r²SCAN+rVV10's value. RPBE, without dispersion, has the same sign as r²SCAN+rVV10."}, {"quantity": "energy of the whole removal from this site", "definition": "[the starting surface] + CH₃SH → [the surface without its Mn atom and 2 Cl] + MnCl(SCH₃) + HCl", "eV": {"r²SCAN+rVV10": 3.54, "HSE06-D3(BJ)": 3.73, "rev-vdW-DF2": 2.96, "RPBE": 1.73, "ωB97M-V": 3.86}, "agreement": "The 4 methods with dispersion agree on the sign, and span 0.90 eV, or 25% of r²SCAN+rVV10's value. RPBE, without dispersion, has the same sign as r²SCAN+rVV10."}, {"quantity": "energy of the whole removal from the bulk crystal", "definition": "[one Mn atom's share of the bulk crystal] + CH₃SH → MnCl(SCH₃) + HCl", "eV": {"r²SCAN+rVV10": 3.02, "HSE06-D3(BJ)": 3.13, "rev-vdW-DF2": 2.55, "RPBE": 1.53, "ωB97M-V": 3.24}, "agreement": "The 4 methods with dispersion agree on the sign, and span 0.69 eV, or 23% of r²SCAN+rVV10's value. RPBE, without dispersion, has the same sign as r²SCAN+rVV10."}], "states": {"about": "All of these are r²SCAN+rVV10's, unless a key names another method. An atom's number is its place in the cell, and a bonded neighbour is any atom within about 1.3 times the sum of the covalent radii. Atoms' moments are Hirshfeld's. A slab's gap and edges are those of the whole thin slab at its k-points, surface states and underside included, so they aren't the material's own. Where a molecule has no bound empty level, its LUMO is a state of its box. The dipole is the whole cell's, and is positive where its positive end is on top. Numbers differ from state to state. Positions are those of the reacting atom, its ligands and their bonded neighbours, or of the atoms around a vacancy, with the vacuum along +z.", "each": [{"state": "the starting surface", "formula": "Mn₂₄Cl₄₈", "bonded_neighbours_Å": {"Mn10": "Cl62 2.41, Cl61 2.41, Cl28 2.46, Cl59 2.59, Cl60 2.59"}, "bonds_that_tie_it_to_the_surface_Å": {"Mn10": [2.41, 2.41, 2.46, 2.59, 2.59]}, "bader_charges_e": {"Mn10": 1.41}, "moments_muB": {"cell": 120.0, "Mn10": 4.63, "sizes on the other Mn": "4.61 to 4.63"}, "gap_eV": {"r²SCAN+rVV10": 2.5, "HSE06-D3(BJ)": 4.2}, "band_edges_from_the_vacuum_eV": {"r²SCAN+rVV10": {"highest_filled": -6.2, "lowest_empty": -3.71}, "HSE06-D3(BJ)": {"highest_filled": -7.09, "lowest_empty": -2.89}}, "dipole_e_Å": 0.0, "positions_Å": "Mn10 12.88 0.41 13.81; Cl28 13.06 0.14 11.37; Cl59 15.41 -0.12 13.95; Cl60 12.34 -2.12 13.95; Cl61 13.61 2.65 14.31; Cl62 10.54 0.65 14.31"}, {"state": "the surface with 1 SCH₃ on its Mn atom and 1 Cl fewer", "formula": "Mn₂₄CH₃SCl₄₇", "other_starts_relaxed_by_dft_lie_higher_by_eV": [0.02, 0.06, 0.1], "bonded_neighbours_Å": {"Mn10": "Cl61 2.39, Cl59 2.43, Cl28 2.47, Cl60 2.73, S72 2.50"}, "bonds_that_tie_it_to_the_surface_Å": {"Mn10": [2.39, 2.43, 2.47, 2.73]}, "ligands'_bonds_to_metal_atoms_Å": ["SCH₃: S72–Mn10 2.50, S72–Mn22 2.50, S72–Mn23 2.54"], "rise_from_its_starting_place_Å": -0.01, "bader_charges_e": {"Mn10": 1.38, "S72": -0.69, "sum over the ligands": -0.57}, "moments_muB": {"cell": 120.0, "Mn10": 4.62, "S72": 0.18, "sizes on the other Mn": "4.60 to 4.63"}, "gap_eV": {"r²SCAN+rVV10": 2.34, "HSE06-D3(BJ)": 3.96}, "band_edges_from_the_vacuum_eV": {"r²SCAN+rVV10": {"highest_filled": -5.78, "lowest_empty": -3.43}, "HSE06-D3(BJ)": {"highest_filled": -6.59, "lowest_empty": -2.64}}, "dipole_e_Å": 0.25, "positions_Å": "Mn10 12.80 0.55 13.79; Mn22 15.85 2.54 13.79; Mn23 15.59 -0.39 11.56; Cl28 13.06 0.14 11.37; Cl59 13.46 2.88 14.05; Cl60 12.30 -2.13 13.96; Cl61 10.49 0.65 14.35; S72 15.26 0.12 14.03; C73 15.89 -0.84 15.44; H74 15.57 -0.35 16.35; H75 15.48 -1.85 15.38; H76 16.97 -0.87 15.38"}, {"state": "CH₃SH", "formula": "CH₄S", "bonded_neighbours_Å": {"H1": "S2 1.34"}, "bader_charges_e": {"H1": -0.06, "S2": 0.02}}, {"state": "HCl", "formula": "HCl", "bonded_neighbours_Å": {"H1": "Cl2 1.28"}, "bader_charges_e": {"H1": 0.29, "Cl2": -0.29}}, {"state": "the surface without its Mn atom and 2 Cl", "formula": "Mn₂₃Cl₄₆", "bonded_neighbours_Å": {"Cl27": "Mn22 2.41, Mn23 2.41", "Cl58": "Mn21 2.30, Mn22 2.53", "Cl59": "Mn14 2.30, Mn23 2.53", "Mn22": "Cl27 2.41, Cl58 2.53, Cl52 2.53, Cl57 2.61, Cl48 2.61, Cl46 2.66", "Mn23": "Cl27 2.41, Cl59 2.53, Cl52 2.53, Cl44 2.61, Cl55 2.61, Cl50 2.66", "Mn21": "Cl58 2.30, Cl63 2.35, Cl57 2.43, Cl56 2.44", "Mn14": "Cl59 2.30, Cl60 2.35, Cl44 2.43, Cl45 2.44"}, "moments_muB": {"cell": 115.0, "sizes on the other Mn": "4.60 to 4.63"}, "gap_eV": {"r²SCAN+rVV10": 2.47, "HSE06-D3(BJ)": 4.17}, "dipole_e_Å": 0.17, "positions_Å": "Mn14 9.83 -2.12 13.86; Mn21 16.43 2.19 13.86; Mn22 15.44 -0.28 11.58; Mn23 12.49 -2.21 11.58; Cl27 13.07 0.13 11.41; Cl58 15.49 0.10 14.08; Cl59 12.12 -2.10 14.08"}, {"state": "MnCl(SCH₃)", "formula": "MnCH₃SCl", "bonded_neighbours_Å": {"Mn1": "Cl2 2.18, S3 2.23"}, "bader_charges_e": {"Mn1": 1.2, "Cl2": -0.68, "S3": -0.56}, "moments_muB": {"molecule": 5.0, "Mn1": 4.74, "Cl2": 0.12}, "homo_lumo_gap_eV": {"r²SCAN+rVV10": 2.53, "HSE06-D3(BJ)": 3.4}, "positions_Å": "Mn1 7.78 8.38 6.76; Cl2 8.17 6.27 6.38; S3 7.41 10.54 7.20; C4 7.82 10.71 8.98; H5 8.85 10.43 9.18; H6 7.15 10.12 9.60; H7 7.69 11.76 9.23"}, {"state": "MnCl₂", "formula": "MnCl₂", "bonded_neighbours_Å": {"Mn1": "Cl2 2.16, Cl3 2.16"}, "bader_charges_e": {"Mn1": 1.31, "Cl3": -0.66}, "moments_muB": {"molecule": 5.0, "Mn1": 4.75, "Cl2": 0.13, "Cl3": 0.13}}]}, "run_times": ["r²SCAN+rVV10 relaxation in our DFT code, with the learned potential PET-MAD choosing the steps, 7 runs (69 to 76 atoms): 179 to 796 s each on 16 vCPUs (AMD EPYC, Intel Xeon).", "r²SCAN+rVV10 single point in our DFT code, with a search for lower electronic states, 7 runs (69 to 76 atoms): 123 to 426 s each on 16 vCPUs (AMD EPYC, Intel Xeon).", "search for low forms with the learned potential PET-MAD and D3(BJ), 5 runs (69 to 76 atoms): 568 to 1,474 s each on 16 vCPUs (AMD EPYC, Intel Xeon).", "search for low forms with the learned potential PET-MAD and D3(BJ) (72 atoms): 858 s on 32 vCPUs (AMD EPYC).", "rev-vdW-DF2 single point in our DFT code, with a search for lower electronic states, 4 runs (69 to 76 atoms): 45 to 108 s each on 16 vCPUs (AMD EPYC, Intel Xeon).", "RPBE single point in our DFT code, with a search for lower electronic states, 4 runs (69 to 76 atoms): 33 to 140 s each on 16 vCPUs (AMD EPYC, Intel Xeon).", "HSE06-D3(BJ) single point in our DFT code, with a search for lower electronic states, 3 runs (69 to 72 atoms): 20 to 24 s each on one H200.", "ωB97M-V single point in our DFT code, with a search for lower electronic states, 2 runs (69 to 72 atoms): 53 to 66 s each on one H200.", "anneals by molecular dynamics, and relaxations with a learned potential, and not DFT, 3 runs (69 to 76 atoms): 89 to 120 s each on one shared H100.", "HSE06-D3(BJ) single point in our DFT code, with a search for lower electronic states (76 atoms): 27 s on one H100.", "ωB97M-V single point in our DFT code, with a search for lower electronic states, 2 runs (69 to 76 atoms): 60 to 72 s each on one H100.", "search for a molecule's low forms with the learned potential OrbMol-v2, 4 runs (2 to 7 atoms): 9 to 43 s each on 8 vCPUs (AMD EPYC, Intel Xeon).", "r²SCAN+rVV10 relaxation of a molecule in our DFT code, with the learned potential OrbMol-v2 choosing the steps, 4 runs (2 to 7 atoms): 13 to 168 s each on 16 vCPUs (AMD EPYC).", "r²SCAN+rVV10 single point of a molecule in our DFT code, with a search for lower electronic states, 3 runs (2 to 6 atoms): 37 to 61 s each on 8 vCPUs (AMD EPYC).", "rev-vdW-DF2 single point of a molecule in our DFT code, with a search for lower electronic states, 3 runs (2 to 6 atoms): 21 to 35 s each on 8 vCPUs (AMD EPYC).", "RPBE single point of a molecule in our DFT code, with a search for lower electronic states, 3 runs (2 to 6 atoms): 9 to 20 s each on 8 vCPUs (AMD EPYC).", "HSE06-D3(BJ) single point of a molecule in our DFT code, with a search for lower electronic states, 2 runs (2 to 6 atoms): 17 to 25 s each on 8 vCPUs (AMD EPYC).", "ωB97M-V single point of a molecule in our DFT code, with a search for lower electronic states, 2 runs (2 to 6 atoms): 60 to 85 s each on 8 vCPUs (AMD EPYC).", "r²SCAN+rVV10 single point of a molecule in our DFT code, with a search for lower electronic states (7 atoms): 51 s on 16 vCPUs (AMD EPYC).", "rev-vdW-DF2 single point of a molecule in our DFT code, with a search for lower electronic states (7 atoms): 56 s on 16 vCPUs (AMD EPYC).", "RPBE single point of a molecule in our DFT code, with a search for lower electronic states (7 atoms): 19 s on 16 vCPUs (AMD EPYC).", "HSE06-D3(BJ) single point of a molecule in our DFT code, with a search for lower electronic states (7 atoms): 13 s on one H100.", "ωB97M-V single point of a molecule in our DFT code, with a search for lower electronic states (7 atoms): 22 s on one H100.", "HSE06-D3(BJ) single point of a molecule in our DFT code, with a search for lower electronic states (3 atoms): 15 s on one H200.", "ωB97M-V single point of a molecule in our DFT code, with a search for lower electronic states (3 atoms): 23 s on one H200.", "r²SCAN+rVV10 single point of the bulk crystal in our DFT code, with a search for lower electronic states (3 atoms): 7 s on 16 vCPUs (AMD EPYC).", "rev-vdW-DF2 single point of the bulk crystal in our DFT code, with a search for lower electronic states (3 atoms): 6 s on 16 vCPUs (AMD EPYC).", "RPBE single point of the bulk crystal in our DFT code, with a search for lower electronic states (3 atoms): 6 s on 16 vCPUs (AMD EPYC).", "HSE06-D3(BJ) single point of the bulk crystal in our DFT code, with a search for lower electronic states (3 atoms): 14 s on one H100.", "ωB97M-V single point of the bulk crystal in our DFT code, with a search for lower electronic states (3 atoms): 23 s on one H200."]}